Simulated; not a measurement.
{"formula": "ZnP4", "space_group": "P4_12_12", "property": "point defect", "of": {"defect": "Si on P's site", "site": ["P", "8b", 0.0748, 0.6813, 0.799]}, "method": {"name": "HSE06 supercell at one k-point, with the atoms held where r²SCAN left them after a search in PBEsol, and corrected for its size", "program": "VASP 6.6.1, with our DFT code for the band gap and the permittivities, and pydefect 0.10.1 for the correction"}, "notes": ["Charges from +1 to −1 were calculated, in a supercell of 80 atoms whose images lie 10.0 Å apart. There, at one mean-value k-point, away from Γ, VASP relaxed nine defect structures with PBEsol, and then, with r²SCAN, the best at each charge that the defect held. A relaxation stops, often at its first step in the second functional, once it is predicted to gain under 4 meV more in the first or 8 meV in the second, and that gain is counted. One that runs out of steps may have up to 50 meV left. The size correction (after Kumagai and Oba) uses a static permittivity of 18 to 76 by axis. Of two sites it is on the one that is lowest at a charge of −1, by 0.58 eV in PBEsol. Its other charges were started only there, and on another site its levels may differ.", "Only the nearest neighbours are listed, so longer bonds may be left out.", "A shallow level's depth isn't the hybrid's own, since the model takes its mass and permittivity from the study in r²SCAN.", "The remaining notes are on the crystal's structure and ground state.", "The gap in r²SCAN is typically 20 to 30% too narrow, by our tests."], "caution": "Some of these results are doubtful; see the notes after them.", "structure": {"cell": {"a": 5.021, "c": 14.531}, "sites": [["Zn", "4a", 0.1969, 0.1969, 0], ["P", "8b", 0.0122, 0.8988, 0.1251], ["P", "8b", 0.0748, 0.6813, 0.799]], "relaxed_in": "r²SCAN", "starting_structure": "a calculated one from the Materials Project"}, "values": {"host_band_gap_eV": 1.55, "stable_charges": [0, -1], "transition_levels": [{"charges": "0/-1", "above_valence_band_eV": 0.01, "below_conduction_band_eV": 1.54, "kind": "shallow acceptor"}]}, "ground_state": {"method": "r²SCAN", "program": "our DFT code", "energy_above_hull_meV_per_atom": 49, "magnetic_order": "none"}, "notes_on_the_results": {"notes": ["VASP then ran HSE06 on two of the defect's structures and on the perfect cell, with the atoms held. Those are the states that were stable in r²SCAN or might become so, and the hybrid hasn't tested any other charge. The valence-band top is the perfect cell's highest level, moved by r²SCAN's step from its k-point to the true top, and the gap of 1.6 eV is HSE06's by our DFT code.", "As the Fermi level rises through the gap, the defect's charge goes from 0 to −1. (0/−1) is shallow: no deeper state of its hole was found, and a hydrogen-like model with a calculated band mass of 2 free-electron masses binds it by roughly 0.012 eV. No positive state was found to be stable in the gap.", "Counting from the valence-band top, the study from r²SCAN's energies, in the same gap, has (0/−1) shallow, about 0.012 eV from the valence-band top by a hydrogen-like model.", "At a charge of −1, it has 3 P at 2.23 to 2.28 Å and 1 Zn at 2.43 Å, where P had 3 P at 2.18 to 2.24 Å.", "In HSE06 some of the charge is in a band at a charge of 0, so that state is left out.", "These further numbers aren't settled. A state at a charge of 0 isn't counted, since some of the charge is in a band. If it is counted, then by HSE06's own states, at 0 and −1, (0/−1) lies 0.03 eV above the valence-band top. The energy of so spread a hole depends on the cell. At its one k-point, the perfect crystal's highest filled level lies 0.09 eV below the valence-band top, and the hole gains up to 0.09 eV by exchange with itself."], "on_the_method": {"known_error": "Only two deep acceptors' levels were checked, which were 0.06 and 0.13 eV deeper than measured."}}, "run_times": {"this_property": ["Our DFT code, r²SCAN single point (20 atoms, 32 k-points): 12 s on 4 vCPUs (AMD EPYC).", "Our DFT code, HSE06 single point with band energies (20 atoms, 50 k-points, bands at 4 k-points): 4.1 min on 16 vCPUs (AMD EPYC).", "Our DFT code, r²SCAN single point with band energies (20 atoms, 50 k-points, bands at 4 k-points): 13 s on 4 vCPUs (AMD EPYC).", "Our DFT code, r²SCAN DFPT Γ-point phonons, permittivity and Born charges with their ground state (20 atoms, 72 k-points, further k-points of its own for the field's response): 92 s on 16 vCPUs (AMD EPYC).", "Our DFT code, r²SCAN DFPT Γ-point phonons with their ground state (20 atoms, 256 k-points): 2.6 min on 16 vCPUs (AMD EPYC).", "pydefect, finite-size charge corrections, 9 runs: 2 to 4 s each on 4 vCPUs, summing to 27 s.", "Its runs, timed or not, include those on the perfect crystal, and the semilocal search for the defect's structures."]}}